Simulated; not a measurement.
{"material": "amorphous Sb₁₄Ge₁₂Ga₈Te₆₆", "nominal_atomic_percent": {"Ga": 8.0, "Ge": 12.0, "Sb": 14.0, "Te": 66.0}, "how_its_cells_were_made": "A learned potential (a NEP) cooled 6 melts of about 100 atoms (starting temperature 1200 K) at 0.7 K/ps, under 0.3 GPa, and another, PET-MAD, annealed them. VASP, in r²SCAN+rVV10 without spin, then relaxed each glass's atoms and volume at 0 K. The melts were cooled under a load, which was chosen to bring six trial glasses near their measured densities. So fast a quench leaves more disorder than a real glass has, and the composition may really crystallise or unmix.", "cell": "Number 6 of 6. One cell's values scatter about the glass's.", "atoms_in_the_cell": {"Ga": 8, "Ge": 12, "Sb": 14, "Te": 66}, "structure": {"method": "A learned potential's quench, last relaxed in r²SCAN+rVV10 by our DFT code.", "cubic_cell_side_angstrom": 15.03, "positions_angstrom": {"Ga": [[14.02, 4.13, 7.16], [4.31, 7.86, 0.25], [5.38, 14.42, 14.02], [8.12, 0.81, 13.03], [3.74, 11.09, 12.25], [7.23, 12.55, 6.24], [13.46, 10.34, 5.84], [4.87, 1.85, 0.85]], "Ge": [[12.47, 4.06, 10.75], [7.29, 4.09, 3.32], [10.66, 5.2, 3.7], [0.89, 9.26, 14.26], [5.94, 7.89, 11.78], [3.93, 12.98, 4.57], [4.75, 2.62, 8.84], [9.85, 7.47, 11.98], [11.14, 13.81, 5.28], [5.05, 14.67, 10.97], [13.82, 1.53, 3.77], [6.05, 5.91, 7.78]], "Sb": [[1.45, 4.21, 0.2], [13.42, 0.68, 12.28], [10.71, 10.56, 8.75], [14.59, 6.37, 4.43], [13.82, 11.49, 11.75], [5.09, 1.43, 4.72], [11.12, 13.48, 14.9], [1.73, 7.5, 6.85], [12.29, 9.33, 1.34], [4.43, 10.09, 4.23], [1.7, 12.68, 9.05], [8.8, 7.18, 0.58], [3.62, 6.72, 10.82], [9.05, 11.03, 3.09]], "Te": [[11.5, 1.48, 4.91], [13.1, 2.37, 8.87], [9.17, 1.94, 10.93], [11.77, 11.82, 2.69], [14.83, 9.38, 7.95], [10.35, 7.85, 3.06], [8.15, 7.49, 8.48], [8.69, 12.8, 8.51], [5.71, 1.99, 13.34], [9.05, 4.33, 1.42], [2.4, 15.03, 3.8], [9.94, 9.78, 14.4], [7.17, 13.41, 12.35], [3.9, 8.39, 8.49], [12.28, 5.96, 6.35], [14.44, 5.4, 11.75], [13.97, 12.98, 6.24], [12.72, 8.77, 11.73], [14.3, 11.26, 14.69], [1.77, 9.41, 11.76], [5.66, 4.64, 10.26], [7.53, 6.13, 12.91], [10.25, 14.9, 7.57], [6.78, 0.93, 9.21], [4.81, 3.82, 2.56], [13.87, 14.85, 14.98], [10.86, 10.02, 6.03], [2.59, 9.63, 1.27], [5.58, 9.68, 13.65], [1.18, 5.2, 8.28], [11.42, 2.72, 12.77], [11.53, 13.35, 11.95], [7.17, 9.51, 10.17], [14.76, 7.05, 0.1], [4.47, 12.14, 9.84], [1.02, 13.85, 11.53], [12.82, 12.41, 8.9], [13.03, 5.21, 2.28], [4.23, 3.48, 6.44], [2.36, 1.49, 0.34], [6.02, 14.61, 1.53], [2.55, 1.7, 9.91], [1.7, 6.67, 2.25], [2.37, 11.19, 5.84], [13.54, 2.46, 1.27], [2.99, 13.07, 13.91], [0.66, 3.11, 12.66], [4.03, 7.2, 4.31], [6.06, 7.61, 2.24], [12.67, 7.62, 9.06], [10.55, 5.65, 9.99], [5.18, 14.16, 6.69], [4.2, 12.04, 1.27], [7.8, 6.05, 5.03], [8.4, 11.87, 0.4], [6.67, 10.03, 5.95], [8.46, 13.54, 4.15], [11.18, 6.51, 14.17], [14.82, 14.03, 3.47], [8.36, 4.48, 7.19], [1.75, 0.18, 7.77], [7.86, 1.84, 4.48], [3.74, 5.62, 14.02], [14.41, 9.18, 3.68], [0.4, 3.08, 5.14], [9.66, 0.83, 0.12]]}}, "density": {"method": "The volume that VASP's r²SCAN+rVV10 gave after the learned potential's quench.", "known_error": "It was about 4% under the measured density in 32 chalcogenide glasses and films.", "g_per_cm3": 5.65}, "thermal_conductivity": {"method": "Calculated by the harmonic theory of Allen and Feldman, in r²SCAN+rVV10 without spin, by our plane-wave PAW DFT code. That relaxed the cell's atoms again at its volume, to 0.003 eV/Å, and found its force constants by perturbation theory, at 420 eV and Γ. They were interpolated to 4×4×4 wavevectors, with the long-ranged forces of the Born charges. A mode's diffusivity sums its couplings to the others by the heat flux, and we gave that sum's delta function a Gaussian's standard deviation of 0.28 meV, which is four spacings of the lower half of the modes. The modes have Bose–Einstein statistics, and the structure is frozen at every temperature. Anharmonicity, the long free paths of sound waves, any electrons' heat and a film's interfaces are left out.", "known_error": "It usually reads low, and it failed its check on changes. For about 35 chalcogenide glasses and films at room temperature, it gave a median of about 0.75 of the measured value, and 0.6 to 1.15 for eight in ten. Most bulk selenides read about 0.7, as did Ge₂Sb₂Te₅, the best-measured film, while one laboratory's films and two Te-rich glasses mostly read high. It followed the changes among bulk Ge–Ga–Se glasses, but among like tellurides it did worse than assuming none. Other temperatures are unchecked, and many such glasses soften or crystallise below 600 K.", "at_300_k_w_per_m_k": 0.155, "along_x_y_and_z_at_300_k_w_per_m_k": [0.152, 0.154, 0.158], "by_temperature_w_per_m_k": {"100 K": 0.145, "150 K": 0.151, "200 K": 0.153, "250 K": 0.154, "300 K": 0.155, "400 K": 0.155, "500 K": 0.156, "600 K": 0.156}}, "dielectric_response": {"method": "Perturbation theory in r²SCAN+rVV10 by our DFT code, on one shifted k-point, with the ions' part from the harmonic modes at Γ. One soft mode can dominate that part in a cell.", "known_error": "These weren't checked against measurements, and defect levels in a quenched cell's gap can inflate them. In 99 chalcogenide cells the electronic constant was a median 6% above that of a method in VASP, and the static one 9%. In this cell, the program warned that the k-points may be too few for this response.", "electronic_dielectric_constant": 17.9, "static_dielectric_constant": 37.7, "mean_born_charges_e": {"Ga": 2.44, "Ge": 2.29, "Sb": 3.58, "Te": -1.47}}, "run_times": ["r²SCAN+rVV10 relaxation, perturbation theory with a field and Allen–Feldman sums in our DFT code (100 atoms): 4,690 s on 16 vCPUs (AMD EPYC)."]}